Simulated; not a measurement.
{"fragment": "CHCHCCHO", "formula": "C4H3O", "face": "Rh(100)", "about": "Part of a network of reactions for the thermal atomic layer deposition of Rh on itself. The slab was cut from the crystal at rev-vdW-DF2's lattice (a = 3.811 Å), and is 7.6 Å thick, with its lowest 60% of atoms held. In rev-vdW-DF2 its surface energy is 14% above that of the lowest face that was tried, (111). In rev-vdW-DF2's tests of this slab with Cl, CO and an adatom, a finer k-mesh than the energies' moved an energy of adsorption by up to 0.01 eV (0.6%), a wider cell (where the site was the same) by 0.007 eV (0.4%), and more held layers by 0.02 eV (1.1%), where the percentages are of those energies' mean size.", "method": "Plane-wave PAW DFT. rev-vdW-DF2 made the structures and vibrations, from starts that learned potentials proposed, and r²SCAN+rVV10, optB88-vdW and RPBE are single points on those structures. optB88-vdW is close kin to rev-vdW-DF2, so their agreement shows little, and RPBE has no dispersion, so it binds large fragments too weakly. A star marks what is adsorbed. Each fragment is alone in its cell on a clean face, where a film that grows is crowded and rough. Energies are electronic, with no zero-point energy unless they say so. The slab is Rh80, with its lowest 48 atoms held, in a cell of 1.16 nm² by 25 Å, with a dipole correction. Its k-mesh is 2×2 shifted for structures and 3×3 for energies, which are extrapolated from a Gaussian smearing of 0.2 eV. Each energy had a search for lower electronic states. rev-vdW-DF2's also tested for a magnet, and the other methods have spin only where it found one. Free molecules and solids were relaxed in rev-vdW-DF2 too, in cells and meshes of their own, and each method has one cutoff for them and the slab. Atoms count as bonded within 1.22 times the sum of their covalent radii plus 0.1 Å, and hollows of different stacking aren't told apart. Wavenumbers are with the slab held still, so by the reduced mass the stretch of a bond to one of its atoms is too low, by up to about half where that atom is much the lighter.", "search": "The learned potential PET-MAD relaxed 112 starts, which were made by docking it at random sites. It then tried 96 changes to the lowest. Another learned potential relaxed 144 more starts. DFT relaxed 3 of the proposed structures.", "known_errors": ["Against 9 binding energies of H, O and small molecules on Ru, Rh and Ir, derived from measurements, the mean absolute error was 0.33 eV (29% of the mean size) in rev-vdW-DF2, 0.49 (43%) in r²SCAN+rVV10, 0.33 (29%) in optB88-vdW and 0.29 (25%) in RPBE. In rev-vdW-DF2, all of them were too strong. RPBE's error is mostly that of NH₃ and two alkanes, which it binds too weakly or not at all. In rev-vdW-DF2, 7 differences between them of over 0.2 eV (0.61 on average) were 25% off, and 100% had the right sign. So rev-vdW-DF2 missed our pass mark (0.2 eV and 25%, with differences under 50% off and 85% right in sign). Trends between faces are barely tested. No measured case had a halogen, a precursor or a large ligand, or was on Mo or a compound.", "A random 75 early fragments were searched again, about three times as hard and from another seed. In rev-vdW-DF2 that found a state over 0.1 eV lower (3% of a mean formation energy) in 6 of them, by at most 0.8 eV. The larger ones among them had had about 50 to 65 starts on PET-MAD, where later ones have 112."], "first_starts_that_became_something_else_on_PET-MAD": {"CHCCCHO* + H*": 6, "CCHCCHO* + H*": 3, "cyclo[CCH(O)CHCH]*": 1}, "formation_energy_eV": {"reaction": "4 CH4(g) + H2O(g) → CHCHCCHO* + 7.5 H2(g)", "rev-vdW-DF2": 3.43, "r²SCAN+rVV10": 3.67, "optB88-vdW": 3.46, "RPBE": 5.37, "range": "1.94 eV, 49% of their mean size (0.24 eV without RPBE)", "signs": "agree"}, "in_rev-vdW-DF2": {"bonded": "C to 2 Rh (×2); C to 1 Rh (×2); O to 2 Rh", "bonds_to_the_slab_Å": {"C1–Rh(s)": [2.02, 2.09], "C3–Rh(s)": [2.52], "C5–Rh(s)": [2.01, 2.08], "C6–Rh(s)": [2.39], "O8–Rh(s)": [2.12, 2.16]}, "own_bonds_Å": {"C1–H2": 1.1, "C1–C3": 1.43, "C3–H4": 1.1, "C3–C5": 1.44, "C5–C6": 1.43, "C6–H7": 1.1, "C6–O8": 1.33}, "bader_charge_e": -0.76, "bader_charges_e": {"C1": -0.22, "H2": 0.05, "C3": -0.06, "H4": 0.05, "C5": -0.19, "C6": 0.55, "H7": 0.07, "O8": -1.02}, "work_function_eV": {"clean": 5.37, "with_it": 4.91}, "d_band_centre_of_the_bonded_atoms_when_clean_eV": -1.69, "largest_move_of_a_slab_atom_Å": 0.15, "wavenumbers_cm-1": "128 218 226 271 358 384 412 479 511 516 619 717 808 858 1000 1104 1158 1182 1213 1333 1368 2967 2977 2992", "poses_and_their_eV_above_it_on_the_structures_mesh": [["C to 2 Rh (×2); C to 1 Rh (×2); O to 2 Rh", 0.0], ["C to 2 Rh (×2); C to 1 Rh; O to 2 Rh", 0.13], ["C to 2 Rh (×3); C to 1 Rh; O to 2 Rh", 0.61]], "structure_Å": "C1 0.00 0.00 1.61; H2 -0.06 0.83 2.33; C3 -0.50 -1.27 2.02; H4 -1.19 -1.30 2.89; C5 0.02 -2.52 1.52; C6 -0.58 -3.75 1.94; H7 -1.33 -3.76 2.75; O8 -0.09 -4.95 1.64; Rh(s) 1.30 0.18 0.08; Rh(s) -1.42 0.19 0.09; Rh(s) -1.51 -2.54 0.10; Rh(s) 1.37 -2.51 0.04; Rh(s) 1.36 -5.22 0.06; Rh(s) -1.48 -5.26 0.06"}, "run_times": ["a search for a fragment's poses with the learned potential PET-MAD (88 atoms): 897 s on 16 vCPUs (Intel Xeon).", "relaxations with a learned potential, and not DFT (88 atoms): 10 s on one shared H100.", "rev-vdW-DF2 relaxation of a slab, 4 runs (80 to 88 atoms): 67 to 165 s each on 16 vCPUs (AMD EPYC, Intel Xeon).", "rev-vdW-DF2 single point on a slab, with a search for lower electronic states, 3 runs (80 to 88 atoms): 36 to 509 s each on 16 vCPUs (AMD EPYC).", "r²SCAN+rVV10 single point on a slab, with a search for lower electronic states, 2 runs (80 to 88 atoms): 157 to 258 s each on 16 vCPUs (AMD EPYC).", "optB88-vdW single point on a slab, with a search for lower electronic states, 2 runs (80 to 88 atoms): 102 to 129 s each on 16 vCPUs (Intel Xeon).", "RPBE single point on a slab, with a search for lower electronic states, 2 runs (80 to 88 atoms): 61 to 153 s each on 16 vCPUs (AMD EPYC, Intel Xeon).", "rev-vdW-DF2 force constants of an adsorbate by finite differences in the DFT code, 2 runs (88 atoms): 452 to 666 s each on 16 vCPUs (AMD EPYC)."]}